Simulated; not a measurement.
{"material": "amorphous Zn₆₃Ga₃₇ oxide", "nominal_atomic_percent": {"Ga": 16.93, "O": 54.23, "Zn": 28.83}, "how_its_cells_were_made": "The learned potential PET-MAD-S 1.6 cooled 6 melts of about 99 atoms (starting temperature 2800 to 3400 K) at 62 to 74 K/ps, with its pressure corrected to DFT's, to 45% of their starting temperature, and then to 300 K in a few ps. VASP, in r²SCAN+rVV10 without spin, then relaxed each glass's atoms and volume at 0 K. Springs kept the hot anions from pairing. So fast a quench leaves more disorder than a real glass has, and the composition may really crystallise or unmix.", "cell": "Number 6 of 6. One cell's values scatter about the glass's.", "atoms_in_the_cell": {"Ga": 16, "O": 53, "Zn": 29}, "structure": {"method": "A learned potential's quench, last relaxed in r²SCAN+rVV10 by our DFT code.", "cubic_cell_side_angstrom": 10.599, "positions_angstrom": {"Ga": [[2.25, 6.59, 2.87], [4.74, 6.28, 5.35], [4.66, 0.84, 3.45], [1.68, 2.08, 3.06], [6.81, 0.65, 5.48], [4.69, 5.12, 0.33], [7.99, 6.01, 7.98], [9.79, 2.57, 1.06], [1.99, 7.38, 5.96], [5.29, 7.37, 8.37], [6.67, 5.95, 2.54], [3.09, 1.93, 8.28], [7.99, 8.98, 7.9], [8.23, 2.83, 7.06], [6.07, 0.98, 8.36], [2.8, 9.79, 1.89]], "O": [[1.64, 7.85, 4.19], [4.09, 9.64, 3.47], [7.91, 2.19, 5.32], [4.16, 0.18, 1.05], [5.96, 7.06, 3.88], [10.53, 0.07, 5.49], [2.59, 9.18, 6.32], [10.02, 0.97, 0.2], [6.29, 1.33, 2.8], [9.21, 0.25, 2.94], [8.2, 7.48, 6.79], [5.59, 6.49, 1.14], [3.55, 3.45, 7.45], [9.16, 6.54, 9.33], [9.53, 1.92, 8.0], [5.78, 4.83, 5.75], [6.82, 0.62, 9.98], [3.32, 6.33, 6.66], [7.31, 9.79, 4.53], [6.23, 5.73, 8.37], [4.33, 0.59, 8.3], [6.88, 8.3, 9.19], [8.72, 3.05, 2.43], [8.89, 4.51, 7.35], [8.79, 5.05, 4.46], [9.61, 8.53, 0.94], [0.59, 5.86, 2.4], [2.76, 2.42, 10.07], [6.11, 4.28, 3.03], [1.16, 4.75, 9.13], [3.9, 5.97, 9.47], [5.52, 3.45, 0.39], [1.63, 0.2, 3.04], [1.47, 9.89, 0.55], [1.67, 0.67, 8.31], [4.99, 0.73, 5.33], [7.15, 10.53, 7.2], [9.26, 3.64, 10.29], [0.48, 6.64, 6.62], [9.1, 7.79, 4.15], [3.5, 5.78, 3.98], [1.55, 7.96, 9.07], [9.54, 9.72, 8.59], [5.39, 7.9, 6.41], [8.22, 6.32, 1.64], [3.53, 2.31, 3.09], [4.26, 8.65, 9.3], [6.56, 2.63, 7.76], [0.49, 2.86, 4.19], [6.52, 9.03, 1.45], [3.16, 4.91, 1.43], [1.0, 2.78, 1.46], [3.04, 7.88, 1.67]], "Zn": [[2.77, 5.1, 8.05], [0.36, 6.51, 8.53], [7.37, 10.33, 2.52], [7.19, 7.91, 5.1], [1.89, 4.09, 0.26], [9.34, 9.6, 4.51], [9.82, 7.26, 2.45], [9.45, 1.82, 4.07], [8.91, 5.35, 0.23], [2.97, 7.5, 10.33], [10.26, 3.66, 8.63], [1.52, 9.81, 4.73], [8.67, 0.75, 9.49], [4.42, 9.45, 5.61], [10.24, 4.44, 3.38], [1.39, 1.04, 10.31], [4.11, 4.18, 3.09], [4.34, 1.98, 0.56], [0.1, 8.82, 9.97], [7.18, 4.1, 4.69], [0.01, 0.36, 7.34], [6.83, 2.9, 1.81], [9.61, 6.43, 5.47], [10.44, 10.2, 1.67], [7.76, 7.96, 0.38], [5.03, 8.13, 2.4], [2.81, 9.56, 8.27], [5.5, 9.76, 10.49], [5.36, 4.14, 7.49]]}}, "density": {"method": "The volume that VASP's r²SCAN+rVV10 gave after the learned potential's quench.", "known_error": "It was 4% from the measured density (root mean square) in 45 oxide glasses and dense films.", "g_per_cm3": 5.38}, "thermal_conductivity": {"method": "Calculated by the harmonic theory of Allen and Feldman, in r²SCAN+rVV10 without spin, by our plane-wave PAW DFT code. That relaxed the cell's atoms again at its volume, to 0.003 eV/Å, and found its force constants by perturbation theory, at 500 eV and Γ. They were interpolated to 4×4×4 wavevectors, with the long-ranged forces of the Born charges. A mode's diffusivity sums its couplings to the others by the heat flux, and we gave that sum's delta function a Gaussian's standard deviation of 0.99 meV, which is four spacings of the lower half of the modes. The modes have Bose–Einstein statistics, and the structure is frozen at every temperature. Anharmonicity, the long free paths of sound waves, any electrons' heat and a film's interfaces are left out.", "known_error": "It usually reads low, and it failed its check on films. For about 55 bulk oxide glasses at room temperature, it gave a median 0.8 of the measured value, and 0.65 to 1.1 for eight in ten. About a quarter of those were measured as diffusivities, which we multiplied by our own heat capacities. For 19 oxide and nitride films the median was 0.8 too, but that range was 0.5 to 1.6, and it predicted the changes between one laboratory's films no better than assuming none. In–Zn and In–Ga–Zn oxides read 0.45 to 0.75, and no oxide of Hf or Zr could be checked. Other temperatures are nearly unchecked, and the cold values can be much lower still, as Si₃N₄'s was at 100 K.", "at_300_k_w_per_m_k": 0.789, "along_x_y_and_z_at_300_k_w_per_m_k": [0.867, 0.78, 0.719], "by_temperature_w_per_m_k": {"100 K": 0.486, "150 K": 0.612, "200 K": 0.694, "250 K": 0.75, "300 K": 0.789, "400 K": 0.836, "500 K": 0.862, "600 K": 0.877}}, "dielectric_response": {"method": "Perturbation theory in r²SCAN+rVV10 by our DFT code, on a shifted 2×2×2 mesh, with the ions' part from the harmonic modes at Γ. One soft mode can dominate that part in a cell.", "known_error": "These weren't themselves checked against measurements. In 356 oxide cells both constants were a median 2% above those of a method in VASP, whose static constant erred by about 25% against measured oxides. That one was 1.6 to 1.8 times too high for five of nine films with much La or Zr, and only 0.4 to 0.6 of the four highest measured constants, those of Nb₂O₅, SrTa₂O₆, LaLuO₃ and a bismuth borate.", "electronic_dielectric_constant": 3.89, "static_dielectric_constant": 14.2, "mean_born_charges_e": {"Ga": 2.82, "O": -2.0, "Zn": 2.1}}, "run_times": ["r²SCAN+rVV10 relaxation, perturbation theory with a field and Allen–Feldman sums in our DFT code (98 atoms): 618 s on 16 vCPUs (AMD EPYC)."]}